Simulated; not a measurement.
{"material": "amorphous SiO₂/largely crystalline HfO₂ with an oxide layer of 50% Ba and 50% In", "family": "dipole layers between amorphous silica and largely crystalline hafnia", "design": {"dopant": "In", "codopant": "Ba", "share": 50}, "added_cations_1e14_per_cm2": {"Ba": 3.63, "In": 3.63}, "method": "Learned potentials made this structure. NEP89 quenched the two films, and PET-MAD relaxed them, and then, with every mass set to 25 u, melted the middle of the stack at 5000 K, held it at 3200 K for 4.5 ps, cooled it to 1400 K in 9 ps and then to 100 K, and relaxed it. r²SCAN at 500 eV (PAW, Γ point, dipole correction) then relaxed it for up to 12 steps, towards 0.12 eV/Å. Atoms tagged 0 stayed where the potentials put them, and those tagged 2 moved as one body. The undoped stacks' and crystalline oxides' values were calculated beforehand in the DFT code, with the same PAW files. A threshold shift is the vacuum step of a blank, which is the same stack with a layer of HfO₂, less this stack's.", "check_against_measurements": "This method missed its check: for six elements, differences between mean shifts were 0.32 V off, where 0.25 was allowed and predicting no change gives 0.44. That supports a large change's direction, and not its size. The other quantities are unchecked. No measured shift was compared for Ba. No measured shift was compared for In.", "limits": "There is no silicon channel, gate metal or fixed charge, and the layer was put at the interface by hand. The potentials have no explicit long-range electrostatics. PET-MAD's energies favour large dipoles more than r²SCAN's do, so it probably exaggerates differences between layers. The slab's free faces can set its gap. The melt's height is fixed by an assumed volume for each oxide, which the added thickness mostly repeats.", "note": "This is one small glass. Its step scatters from glass to glass by 0.6 to 1.2 V, depending on the layer, so only the mean of many is a prediction. A state's shares are as the DFT code divides it among the atoms, and another division would give other shares.", "zero_of_the_shifts": "The blank only adds HfO₂ to HfO₂, which should shift nothing, yet its vacuum step lies 0.26 ± 0.05 V from that of the stack with no layer, for an unknown cause. So the zero of these shifts is unsure by about that much, and those from the blank were mostly more negative than the measured ones.", "threshold_shift_of_all_cells_V": {"mean": -0.942, "standard_error": 0.076, "cells": 127, "mean_from_the_stack_with_no_layer": -0.672}, "r2SCAN": {"vacuum_step_hafnia_less_silica_eV": -0.85, "slab_gap_eV": 3.788, "highest_filled_state_shares": {"O": 0.95, "Si": 0.01, "Hf": 0.04, "Ba": 0.0, "In": 0.01}, "lowest_empty_state_shares": {"O": 0.56, "Si": 0.0, "Hf": 0.23, "Ba": 0.02, "In": 0.19}, "threshold_shift_V": -0.67, "largest_force_left_eV_per_angstrom": 0.079, "dopants": {"Ba": {"effective_coordination_number": 5.03, "oxygen_bond_angstrom": 2.694, "share_of_its_oxygens_on_Si": 0.62, "share_of_its_oxygens_on_Hf": 0.48}, "In": {"effective_coordination_number": 5.53, "oxygen_bond_angstrom": 2.151, "share_of_its_oxygens_on_Si": 0.09, "share_of_its_oxygens_on_Hf": 0.91}}, "Si_O_Si_bridges": 45, "oxygens_on_one_Si": 7, "O_O_bonds": 0}, "structure_from_the_learned_potentials": {"cell_angstrom": [10.5, 10.5, 30.0], "elements": "O Si O Si O O O Si O O Si Si O O Si Si O Si O Si O O O O O O Si O O Si Si O Si O O O O O O O O O Si O Si Si Si Si O O O O O O O O Si Si O O O O Si Si O O Si O O O O Si O O Hf O Hf O O O O O O O Hf Hf O Hf O O O O O O O O O O O Hf O Hf O O O Hf Hf O Hf O Hf O O O O Hf O O O O O Hf Hf Hf O Hf O Hf O O O O O Hf Hf O Hf Hf Hf O Hf O Hf O Ba In O Ba O O O O O In O O Ba In Ba O In O", "tags": "100110101110011100010110001110011100100000011001011110001000101100111110121121111111111222122111222222212111222122212121222111112221211222211122111111111111111111", "positions_angstrom": [[6.488, 1.048, 12.69], [8.084, 5.656, 6.876], [2.458, 1.23, 8.073], [1.66, 1.784, 14.127], [4.349, 6.328, 10.223], [4.621, 7.228, 5.781], [2.334, 3.134, 10.162], [8.967, 0.831, 7.461], [7.636, 6.877, 14.104], [5.912, 8.329, 10.869], [1.504, 2.371, 11.334], [7.81, 8.662, 7.078], [7.625, 8.585, 8.711], [8.366, 6.722, 10.98], [0.739, 7.102, 12.651], [6.677, 9.256, 9.822], [8.011, 5.58, 8.505], [2.859, 3.557, 6.043], [8.404, 7.239, 6.549], [8.058, 6.202, 12.604], [5.014, 1.647, 7.519], [10.073, 9.973, 18.934], [8.354, 4.477, 12.768], [6.356, 9.006, 6.446], [0.539, 3.223, 8.241], [4.599, 8.04, 8.245], [7.155, 1.311, 11.219], [9.798, 6.434, 12.905], [6.355, 5.974, 12.127], [5.016, 5.669, 6.195], [3.93, 6.607, 8.671], [7.54, 10.345, 10.668], [1.208, 7.378, 9.548], [1.731, 6.283, 13.598], [9.648, 1.973, 6.512], [4.716, 5.544, 7.773], [1.259, 0.943, 10.561], [10.43, 6.488, 9.229], [6.643, 5.344, 6.111], [5.637, 10.237, 9.034], [2.336, 6.854, 8.429], [2.965, 3.714, 7.655], [6.07, 1.26, 8.666], [8.466, 2.174, 11.471], [5.238, 6.936, 11.474], [10.417, 3.417, 6.722], [4.815, 8.59, 6.715], [10.214, 9.942, 12.895], [9.85, 0.458, 8.755], [10.002, 9.895, 11.291], [8.711, 9.996, 13.501], [0.237, 3.167, 11.94], [1.417, 7.197, 11.151], [3.967, 4.629, 5.448], [7.546, 1.38, 8.019], [0.984, 8.976, 9.32], [7.358, 0.315, 13.951], [3.644, 0.997, 6.93], [3.87, 9.921, 6.5], [9.304, 4.615, 6.492], [2.412, 2.13, 12.659], [1.226, 3.705, 5.74], [9.0, 5.883, 9.757], [9.193, 3.605, 11.666], [8.76, 9.914, 6.673], [3.258, 1.998, 5.684], [0.258, 10.304, 9.924], [7.733, 1.428, 15.003], [6.125, 1.999, 10.138], [9.268, 4.38, 10.282], [0.522, 0.658, 13.613], [2.073, 2.758, 8.607], [8.193, 8.569, 16.791], [3.233, 9.014, 22.73], [4.046, 6.069, 17.346], [8.585, 7.625, 20.774], [1.481, 7.9, 23.015], [8.324, 5.06, 20.197], [6.734, 2.622, 18.894], [2.916, 2.169, 18.862], [1.396, 7.65, 20.808], [10.386, 4.841, 18.762], [4.913, 2.391, 20.862], [10.348, 2.315, 18.76], [3.199, 1.092, 20.491], [8.52, 8.585, 18.787], [4.81, 0.039, 19.993], [10.232, 10.487, 24.118], [8.48, 4.084, 24.544], [4.979, 4.084, 24.552], [1.688, 10.278, 20.428], [8.483, 1.278, 24.493], [1.484, 9.338, 24.542], [5.087, 7.661, 20.921], [5.101, 5.149, 19.878], [1.528, 5.092, 20.678], [10.231, 9.014, 22.729], [8.48, 9.336, 24.544], [4.981, 6.527, 24.494], [3.233, 5.234, 24.12], [10.228, 1.237, 22.533], [3.233, 10.483, 24.121], [1.478, 6.528, 24.487], [8.488, 2.132, 20.776], [1.477, 1.28, 24.49], [8.693, 3.546, 18.834], [10.278, 6.24, 20.336], [4.739, 1.632, 17.035], [6.732, 10.485, 24.12], [3.234, 3.764, 22.729], [8.48, 2.649, 23.018], [5.296, 9.152, 17.001], [6.727, 3.765, 22.731], [3.233, 1.237, 22.538], [4.982, 9.335, 24.547], [4.75, 3.089, 18.363], [6.726, 6.488, 22.538], [2.31, 9.886, 17.615], [6.729, 9.016, 22.728], [1.476, 2.409, 20.948], [10.231, 6.486, 22.534], [8.48, 7.9, 23.018], [6.73, 5.233, 24.122], [1.396, 8.834, 19.06], [3.005, 4.612, 18.374], [3.765, 10.421, 16.401], [3.513, 9.115, 14.877], [6.696, 8.089, 15.565], [1.484, 4.086, 24.544], [3.232, 6.488, 22.536], [4.985, 1.278, 24.496], [5.27, 4.472, 17.083], [8.483, 6.525, 24.488], [1.471, 3.646, 19.286], [6.668, 6.221, 20.438], [10.232, 3.762, 22.729], [4.981, 7.897, 23.019], [1.483, 2.648, 23.017], [10.232, 5.234, 24.117], [6.781, 7.308, 18.76], [6.625, 1.237, 20.368], [8.602, 3.697, 16.905], [4.98, 2.647, 23.021], [6.73, 1.239, 22.536], [4.005, 10.131, 12.705], [3.415, 7.121, 14.465], [2.562, 6.187, 16.154], [6.744, 3.808, 15.141], [6.307, 9.667, 14.398], [0.842, 2.848, 14.976], [4.248, 7.524, 12.597], [0.621, 8.648, 13.235], [3.369, 7.532, 18.744], [10.316, 0.959, 20.415], [7.337, 10.066, 19.493], [5.225, 6.72, 15.702], [9.843, 1.108, 16.414], [3.313, 6.238, 20.459], [0.189, 5.265, 15.556], [2.851, 1.094, 14.936], [5.264, 8.795, 19.06], [10.348, 7.476, 18.694]]}, "structure_after_r2SCAN": {"cell_angstrom": [10.5, 10.5, 30.0], "elements": "O Si O Si O O O Si O O Si Si O O Si Si O Si O Si O O O O O O Si O O Si Si O Si O O O O O O O O O Si O Si Si Si Si O O O O O O O O Si Si O O O O Si Si O O Si O O O O Si O O Hf O Hf O O O O O O O Hf Hf O Hf O O O O O O O O O O O Hf O Hf O O O Hf Hf O Hf O Hf O O O O Hf O O O O O Hf Hf Hf O Hf O Hf O O O O O Hf Hf O Hf Hf Hf O Hf O Hf O Ba In O Ba O O O O O In O O Ba In Ba O In O", "tags": "100110101110011100010110001110011100100000011001011110001000101100111110121121111111111222122111222222212111222122212121222111112221211222211122111111111111111111", "positions_angstrom": [[6.595, 1.032, 12.728], [8.084, 5.656, 6.876], [2.458, 1.23, 8.073], [1.796, 1.509, 14.09], [4.339, 6.243, 10.187], [4.621, 7.228, 5.781], [2.354, 3.095, 10.165], [8.967, 0.831, 7.461], [7.7, 6.736, 13.924], [5.894, 8.227, 10.813], [1.551, 2.305, 11.342], [7.81, 8.662, 7.078], [7.625, 8.585, 8.711], [8.378, 6.686, 10.93], [0.757, 6.897, 12.593], [6.648, 9.214, 9.815], [8.011, 5.58, 8.505], [2.859, 3.557, 6.043], [8.404, 7.239, 6.549], [8.095, 6.027, 12.484], [5.014, 1.647, 7.519], [10.26, 9.358, 18.689], [8.328, 4.296, 12.658], [6.356, 9.006, 6.446], [0.539, 3.223, 8.241], [4.599, 8.04, 8.245], [7.188, 1.254, 11.215], [9.856, 6.137, 12.734], [6.408, 5.782, 11.963], [5.016, 5.669, 6.195], [3.93, 6.607, 8.671], [7.5, 10.257, 10.715], [1.213, 7.375, 9.538], [1.753, 6.073, 13.52], [9.648, 1.973, 6.512], [4.716, 5.544, 7.773], [1.257, 0.908, 10.546], [10.43, 6.488, 9.229], [6.643, 5.344, 6.111], [5.637, 10.237, 9.034], [2.336, 6.854, 8.429], [2.965, 3.714, 7.655], [6.07, 1.26, 8.666], [8.559, 2.057, 11.32], [5.293, 6.787, 11.404], [10.417, 3.417, 6.722], [4.815, 8.59, 6.715], [10.247, 9.752, 12.833], [9.85, 0.458, 8.755], [10.001, 9.794, 11.245], [8.768, 9.846, 13.47], [0.278, 3.096, 11.945], [1.478, 7.142, 11.121], [3.967, 4.629, 5.448], [7.546, 1.38, 8.019], [0.984, 8.976, 9.32], [7.391, 0.113, 13.919], [3.644, 0.997, 6.93], [3.87, 9.921, 6.5], [9.304, 4.615, 6.492], [2.477, 2.022, 12.641], [1.226, 3.705, 5.74], [9.03, 5.841, 9.732], [9.247, 3.499, 11.575], [8.76, 9.914, 6.673], [3.258, 1.998, 5.684], [0.251, 10.29, 9.912], [7.784, 1.097, 15.079], [6.144, 1.964, 10.158], [9.337, 4.332, 10.222], [0.648, 0.426, 13.503], [2.073, 2.758, 8.607], [8.339, 8.171, 16.554], [3.433, 8.336, 22.453], [4.219, 5.528, 17.11], [8.77, 6.99, 20.5], [1.681, 7.222, 22.739], [8.547, 4.451, 19.936], [6.962, 2.025, 18.653], [3.141, 1.589, 18.599], [1.586, 6.988, 20.529], [10.611, 4.244, 18.482], [5.103, 1.765, 20.577], [10.506, 1.714, 18.466], [3.388, 0.452, 20.208], [8.705, 7.991, 18.534], [5.016, -0.585, 19.765], [10.432, 9.809, 23.842], [8.68, 3.407, 24.268], [5.179, 3.406, 24.275], [1.883, 9.63, 20.202], [8.683, 0.601, 24.216], [1.683, 8.661, 24.265], [5.287, 6.998, 20.65], [5.356, 4.471, 19.675], [1.683, 4.424, 20.454], [10.43, 8.337, 22.452], [8.68, 8.659, 24.267], [5.18, 5.85, 24.218], [3.432, 4.556, 23.844], [10.428, 0.56, 22.257], [3.433, 9.806, 23.844], [1.678, 5.851, 24.21], [8.688, 1.497, 20.538], [1.677, 0.602, 24.214], [8.872, 2.979, 18.547], [10.474, 5.61, 20.059], [4.988, 1.199, 16.793], [6.931, 9.807, 23.844], [3.434, 3.087, 22.453], [8.679, 1.971, 22.742], [5.461, 8.77, 16.838], [6.927, 3.088, 22.454], [3.433, 0.56, 22.262], [5.182, 8.658, 24.271], [4.976, 2.573, 18.197], [6.926, 5.81, 22.262], [2.501, 9.384, 17.471], [6.928, 8.338, 22.452], [1.659, 1.755, 20.66], [10.431, 5.809, 22.257], [8.68, 7.222, 22.741], [6.93, 4.556, 23.846], [1.59, 8.214, 18.825], [3.215, 4.093, 18.249], [3.921, 10.039, 16.279], [3.593, 8.757, 14.776], [6.751, 7.813, 15.403], [1.684, 3.409, 24.267], [3.432, 5.81, 22.26], [5.184, 0.601, 24.22], [5.45, 3.978, 16.902], [8.682, 5.848, 24.211], [1.657, 3.02, 19.024], [6.891, 5.609, 20.171], [10.432, 3.085, 22.452], [5.181, 7.22, 22.743], [1.683, 1.971, 22.74], [10.432, 4.557, 23.841], [6.967, 6.702, 18.467], [6.832, 0.624, 20.114], [8.708, 3.358, 16.684], [5.18, 1.97, 22.744], [6.93, 0.562, 22.26], [4.073, 9.885, 12.632], [3.49, 6.771, 14.37], [2.736, 5.56, 15.924], [6.822, 3.438, 14.928], [6.334, 9.433, 14.238], [0.984, 2.474, 15.046], [4.339, 7.31, 12.573], [0.547, 8.411, 13.215], [3.544, 6.959, 18.514], [10.498, 0.347, 20.142], [7.541, 9.449, 19.276], [5.358, 6.339, 15.541], [9.96, 0.464, 16.218], [3.506, 5.535, 20.182], [0.253, 4.87, 15.538], [3.011, 0.746, 14.79], [5.44, 8.171, 18.84], [10.53, 6.866, 18.4]]}, "run_times": ["melt and quench of 2 cells with the learned potential PET-MAD, 64 runs (162 atoms): 2,210 to 11,181 s each on 4 vCPUs (AMD EPYC, Intel Xeon).", "r²SCAN relaxation, 127 runs (162 atoms): 112 to 1,257 s each on 16 vCPUs (AMD EPYC, Intel Xeon).", "HSE06 single point, 4 runs (162 atoms): 539 to 985 s each on 16 vCPUs (AMD EPYC, Intel Xeon)."]}